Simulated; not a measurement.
{"formula": "KYbW2O8", "space_group": "C2/c", "property": "relaxed structure and formation energy", "method": {"name": "r²SCAN", "program": "dft", "known_error": "On oxides and halides in our tests, it missed measured formation enthalpies by 0.07 eV per atom and volumes by 1% on average."}, "notes": ["A learned potential took the relaxation's first steps, and DFT finished it. No distortion of lower symmetry was looked for, except any that an order of spins or orbitals brings, so the crystal may be unstable against one.", "The values with spin–orbit coupling rest on a further run, with no atom moved and the spins started along c. All the others leave it out.", "The hull is built from a list of measured and predicted phases of these elements, in the same method. Most of those were relaxed by a learned potential and then loosely by DFT, which in a few left the potential's cell as it was.", "In our tests the cohesive energies of 22 transition metals missed by 0.4 eV per atom on average, and a compound carries its elements' errors in proportion.", "A label such as O1 counts that element's sites, in the structure's order.", "The formation energy is relative to bcc K, fcc Yb, bcc W and O₂ molecules.", "r²SCAN binds trivalent Yb too weakly, by about 0.6 eV for each Yb atom beyond its usual error, and divalent YbCl₂ by 0.4, in our tests against measurement. It also puts Yb's filled 4f levels too high, which narrows the gap of a compound of divalent Yb or closes it.", "Beside the open 4f shell of trivalent Ce, Eu or Yb, the gap in r²SCAN usually opens at the 4f levels, and was 4 to 8 times too narrow in our tests on five oxides.", "With spin–orbit coupling a gap in r²SCAN is usually too narrow, so it needn't be nearer the real one than the gap without.", "r²SCAN can choose the wrong magnetic order, or give one to a crystal that really has none."], "caution": "Some of these results are doubtful; see the notes after them.", "structure": {"cell": {"a": 10.635, "b": 10.266, "c": 7.493, "beta": 130.8}, "sites": [["K", "4e", 0, 0.2011, 0.25], ["Yb", "4e", 0, 0.7729, 0.25], ["W", "8f", 0.1978, 0.4998, 0.2348], ["O", "8f", 0.0221, 0.3907, 0.9672], ["O", "8f", 0.1255, 0.0837, 0.689], ["O", "8f", 0.1917, 0.4243, 0.4439], ["O", "8f", 0.221, 0.1578, 0.123]], "relaxed_in": "r²SCAN", "before_relaxation": {"source": "a measured one from the Crystallography Open Database", "space_group": "C2/c", "cell": {"a": 10.59, "b": 10.29, "c": 7.478, "beta": 130.7}, "sites": [["K", "4e", 0, 0.2049, 0.25], ["Yb", "4e", 0, 0.7714, 0.25], ["W", "8f", 0.1972, 0.5, 0.2356], ["O", "8f", 0.0241, 0.3897, 0.9636], ["O", "8f", 0.1264, 0.086, 0.6885], ["O", "8f", 0.1907, 0.4216, 0.4378], ["O", "8f", 0.2217, 0.1584, 0.1268]]}}, "values": {"formation_energy_eV_per_atom": -2.674, "energy_above_hull_meV_per_atom": 0, "cohesive_energy_eV_per_atom": 6.14, "band_gap_eV": 0.92, "gap_is_direct": true, "least_direct_gap_eV": 0.92, "density_g_per_cm3": 7.59, "volume_Å3_per_atom": 12.9, "magnetic_order": "ferromagnetic", "kind_of_order_is_decided_in_this_method": false, "net_moment_μB_per_formula_unit": 1.0, "formation_energy_with_spin_orbit_eV_per_atom": -2.675, "band_gap_with_spin_orbit_eV": 0.78, "dimensions_of_bonding": 3, "is_polar": false, "nearest_neighbours_Å": {"W–O": 1.79, "Yb–O": 2.23, "K–O": 2.77}, "neighbours": {"K": "12 O at 2.77 to 3.37 Å [2 more O at 3.84 Å]", "Yb": "8 O (6 at 2.23 to 2.29 and 2 at 2.72 Å)", "W": "6 O at 1.79 to 2.27 Å [WO₆ octahedron, uneven bonds, angles 73 to 104°]", "O1": "2 W at 1.97 and 2.10 Å, 1 Yb at 2.24 Å and 1 K at 3.00 Å", "O2": "1 W at 1.79 Å, 1 Yb at 2.23 Å and 2 K at 2.88 and 3.37 Å", "O3": "2 W at 1.79 and 2.27 Å (134° apart) and 2 K at 2.77 and 2.80 Å", "O4": "1 W at 1.82 Å, 2 Yb at 2.29 and 2.72 Å and 1 K at 3.09 Å"}, "shortest_distances_of_other_pairs_Å": {"W–W": 3.28, "Yb–W": 3.55, "K–W": 3.64, "K–Yb": 3.76}, "lowest_mixture_of_other_formulas": [{"formula": "K2W4O13", "space_group": "P1", "share_of_atoms": 0.396, "formation_energy_eV_per_atom": -2.369, "structure_is_from": "the Materials Project"}, {"formula": "Yb2WO6", "space_group": "P2/c", "share_of_atoms": 0.375, "formation_energy_eV_per_atom": -3.071, "structure_is_from": "the Materials Project"}, {"formula": "K2W2O7", "space_group": "P2_1/c", "share_of_atoms": 0.229, "formation_energy_eV_per_atom": -2.396, "structure_is_from": "the Materials Project"}], "energy_above_that_mixture_meV_per_atom": -35}, "measured": ["The calculation began from the structure of COD 2300099 (doi:10.1107/S0021889801019914)."], "notes_on_the_results": {"notes": ["Through its 8 O, Yb shares edges with 2 Yb and 2 W, and corners with 6 W. Through its 6 O, W shares edges with 1 Yb and 1 W, and corners with 3 Yb and 2 W (W–O–W 134°). That count leaves out K.", "Another structure of this formula, one built by analogy with a form of KSmW₂O₈, in space group C2/m, lies 18 meV per atom above the crystal.", "The magnetic order is undecided, since the lowest states are too close to rank with confidence.", "The gap depends on the order: in r²SCAN and on the same k-points, another state, with opposed spins and no net moment, has a gap that is 0.08 eV wider.", "The magnetic order is in doubt, since the runs that ranked the orders may have filled the orbitals differently.", "The band gap is direct, at a point near k = (0.16, 0, −0.17). Both edges of the gap belong to the minority spin. The conduction bands are as low at Γ, to within 0.01 eV. Here k is in the reciprocal axes of the conventional cell."]}, "run_times": {"relaxation_and_ground_state": ["The learned potential PET-MAD, first guess at the structure, which DFT may not use (24 atoms): 17 s on 4 vCPUs (AMD EPYC).", "r²SCAN single point, 2 runs (24 atoms): 30 s (45 k-points, light settings) and 2.5 min (3×3×3 k-mesh, spin-polarised) on 4 vCPUs (AMD EPYC).", "r²SCAN single point, 15 runs (spin-polarised): from 44 s (24 atoms, 45 k-points, light settings) to 14 min (48 atoms, 24 k-points, light settings) on 16 vCPUs (AMD EPYC), summing to 57 min.", "r²SCAN single point, 3 runs (48 atoms, spin-polarised): from 9.8 min (72 k-points) to 13 min (64 k-points) on 32 vCPUs (AMD EPYC), summing to 33 min.", "r²SCAN relaxation, 3 runs (spin-polarised): from 3.1 min (24 atoms, 128 k-points, 2 steps) to 9.7 min (48 atoms, 16 k-points, 2 steps) on 16 vCPUs (AMD EPYC), summing to 17 min.", "r²SCAN relaxation (24 atoms, 5×5×5 k-mesh, spin-polarised, 2 steps): 5.7 min on 32 vCPUs (AMD EPYC).", "r²SCAN relaxation, with its SCF unconverged, 2 runs (spin-polarised): 4.3 min (48 atoms, 16 k-points) and 4.9 min (24 atoms, 5×5×5 k-mesh) on 16 vCPUs (AMD EPYC).", "r²SCAN single point, with its SCF unconverged (48 atoms, 64 k-points, spin-polarised): 11 min on 16 vCPUs (AMD EPYC).", "r²SCAN single point with band energies, 3 runs (24 atoms, spin-polarised): from 2.3 min (45 k-points, bands at 21 k-points) to 5.9 min (128 k-points, bands at 148 k-points) on 16 vCPUs (AMD EPYC), summing to 14 min.", "r²SCAN+SOC single point with band energies, 2 runs (24 atoms, 45 k-points): 5.1 min (bands at 21 k-points) and 18 min (with a search for the band edges over many further k-points) on 16 vCPUs (AMD EPYC).", "Together these used 56 vCPU-hours."]}}